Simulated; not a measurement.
{"formula": "BaHgSnS4", "space_group": "Ama2", "property": "second-order optical susceptibility", "method": {"name": "r²SCAN perturbation theory to third order, for the electrons at low frequency with the ions held, on the structure from r²SCAN+rVV10", "program": "The DFT code, with our own scripts for the figures over directions", "known_error": "In our tests on 17 crystals with gaps over 1.5 eV in r²SCAN, a main entry was typically 15% from the one measured with infrared light and at worst 3 times it, in NaNO₂, and small entries were far rougher."}, "notes": ["The response has local fields but no excitons, and keeps r²SCAN's own gap, which is about 2.3 eV on its k-mesh, though a mesh can miss the band edges.", "d is half of χ⁽²⁾, in Voigt's notation with x, y and z along a, b and c. Symmetry, and Kleinman's at low frequency, gives the entries that aren't listed, and all change sign in the inverted crystal.", "A powder's d is Kurtz and Perry's root mean square over orientations, which ignores phase matching. The largest d is a size, without its sign.", "A direction in square brackets is a lattice vector's.", "Where a cation has a lone pair, as Pb, Bi and Sn can, r²SCAN can greatly overstate the polar distortion, as it did in PbTiO₃ and Sn₂P₂S₆.", "The tests that give the known error had no compound of Hg.", "The values leave out spin–orbit coupling.", "The remaining notes are on the crystal's structure and ground state.", "A measured crystal that otherwise matches it is reported with a distortion to a lower symmetry, which the calculated one lacks.", "The gap in r²SCAN+rVV10 is typically 20 to 30% too narrow, by our tests."], "caution": "Some of these results are doubtful; see the notes after them.", "structure": {"cell": {"a": 10.829, "b": 10.831, "c": 6.663}, "sites": [["Ba", "4a", 0, 0, 0], ["Hg", "4b", 0.25, 0.1749, 0.45], ["Sn", "4b", 0.25, 0.2875, 0.9853], ["S", "4b", 0.25, 0.0959, 0.7913], ["S", "4b", 0.25, 0.4477, 0.747], ["S", "8c", 0.079, 0.2658, 0.2151]], "relaxed_in": "r²SCAN+rVV10", "starting_structure": "a calculated one from the Materials Project"}, "values": {"powder_d_pm_per_V": 8.32, "largest_d_with_pump_and_harmonic_polarised_alike_pm_per_V": 12.1, "light_polarised_for_that_d": "along [011]", "d_pm_per_V": {"d32": -11.6, "d33": 8.21, "d31": 5.94}, "refractive_indices_for_light_polarised": {"along a": 2.168, "along b": 2.279, "along c": 2.49}, "miller_ratio_pm_per_V": 0.1}, "ground_state": {"method": "r²SCAN+rVV10", "program": "dft", "energy_above_hull_meV_per_atom": 4, "magnetic_order": "none"}, "notes_on_the_results": {"notes": ["Miller's ratio is the powder's d over the cube of the mean linear susceptibility. The run bounds its own numerical error at 0.02 pm/V in an entry of d.", "A polar vibration, at 5 cm⁻¹, is too near zero to tell whether the crystal would distort."]}, "run_times": {"this_property": ["r²SCAN DFPT Raman tensors and χ⁽²⁾ with their ground state (14 atoms, 48 k-points, 75-point k-mesh for the density and further k-points of its own for the field's response): 1.9 min on 16 vCPUs (AMD EPYC)."]}}